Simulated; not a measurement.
{"formula": "RuSb", "space_group": "Pnma", "property": "surface energy and work function", "of": {"face": "(1 0 0)", "terminations": ["half a plane of Sb, with Sb at 0.58 Å beneath it as cut", "half a plane of Sb, with 2 Ru at 1.18 Å beneath it as cut"]}, "method": {"name": "r²SCAN on a slab", "program": "dft", "known_error": "In our r²SCAN tests, work functions were 0.2 eV too low on average and up to 0.7 (37 faces of 16 crystals), and five elements' mean surface energies within 21% of measurement; compounds' are untested."}, "notes": ["The surface stress is rough: in our test on one face of a metal, it went from 0.8 to 1.9 N/m with the mesh and the thickness.", "The cut leaves half of one plane on each side, and a face that ends in a whole plane can have very different values.", "The cut breaks 23.9 Ru–Sb (2.62 to 2.73 Å), 8.0 Ru–Ru (2.99 Å) and 4.0 Sb–Sb (3.22 Å) bonds per nm², for the two new faces together.", "The slab's two sides differ, so its energy and stress are their means, and any pair of numbers is in the order of the terminations.", "The slab is bare and stoichiometric. A learned potential (PET-OMat) chose its cut and starting positions, from which r²SCAN relaxed it, with its middle held. A reconstruction may have been missed, and no other thickness was tried.", "The values leave out spin–orbit coupling."], "structure": {"cell": {"a": 5.884, "b": 3.808, "c": 6.606}, "sites": [["Ru", "4c", 0.0049, 0.25, 0.2077], ["Sb", "4c", 0.2007, 0.25, 0.5819]], "relaxed_in": "r²SCAN", "starting_structure": "a measured one from the Crystallography Open Database", "slab": {"atoms": 48, "thickness_A": 17.7, "surface_cell": {"a": 3.81, "b": 13.21, "gamma": 90.0}}}, "values": {"mean_surface_energy_J_per_m2": 1.92, "work_function_eV": [4.61, 4.56], "mean_tensile_surface_stress_averaged_over_directions_N_per_m": 1.6, "outer_atoms_move_out_from_slab_middle_A": [{"Sb": 0.02}, {"Sb": -0.07}]}, "ground_state": {"method": "r²SCAN", "program": "dft", "energy_above_hull_meV_per_atom": 65, "magnetic_order": "none"}, "notes_on_the_results": {"notes": ["Another cut of this face gives 1.89 J/m², as the mean of its two sides."]}, "run_times": {"this_property": ["The learned potential PET-OMat, first guess at the structure, which DFT may not use (8 atoms): 8 s on 4 vCPUs (Intel Xeon).", "The learned potential PET-OMat, screening and relaxations of candidate slabs, 4 runs (at most 112 atoms): from 40 s (1 face) to 2.7 min (13 faces) on 16 vCPUs (AMD EPYC), summing to 4.8 min.", "r²SCAN relaxation in a fixed cell, 4 runs (cell with vacuum): from 22 s (16 atoms, 70 k-points, 6 steps) to 2.4 min (48 atoms, 30 k-points, 7 steps) on 16 vCPUs (AMD EPYC), summing to 4.2 min.", "r²SCAN single point, 8 runs: from 13 s (8 atoms, 1,500 k-points) to 2.0 min (48 atoms, 75 k-points, cell with vacuum) on 16 vCPUs (AMD EPYC), summing to 5.0 min.", "Together these used 3.7 vCPU-hours.", "These runs were for 4 cuts of its faces together."]}}